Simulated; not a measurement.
{"formula": "Sc8P3Te3S", "space_group": "R-3m", "property": "electric field gradients and quadrupole couplings", "method": {"name": "r²SCAN", "program": "dft", "known_error": "In our tests on 74 crystals, 83 quadrupole couplings of various elements lay typically 10% from the measured ones, and within 25% four times in five, though small ones can be far off."}, "notes": ["The gradients are for atoms at rest. Vzz is the tensor's principal value of largest size. A coupling is the size of eQVzz/h, for the isotope's tabulated quadrupole moment Q (Stone, IAEA, INDC(NDS)-0833, 2021). A site's number counts its element's sites in the structure's order.", "Spin–orbit coupling is left out, which can move the gradients at and beside Te. In our tests it moved some heavy elements' by next to nothing, and Bi's in Bi₂Se₃ by over half."], "caution": "Some of these results are doubtful; see the notes after them.", "values": {"sites": {"Sc1": {"Vzz_1e21_V_per_m2": 0.32, "asymmetry": 0.0, "Vzz_axis": "along c", "isotope": "45Sc", "quadrupole_coupling_size_MHz": 1.73, "highest_NQR_line_MHz": 0.37}, "Sc2": {"Vzz_1e21_V_per_m2": 2.21, "asymmetry": 0.09, "Vzz_axis": "at 85° to its shortest bond (to P)", "isotope": "45Sc", "quadrupole_coupling_size_MHz": 11.7, "highest_NQR_line_MHz": 2.52}, "P": {"Vzz_1e21_V_per_m2": -0.51, "asymmetry": 0.51}, "Te": {"Vzz_1e21_V_per_m2": -4.74, "asymmetry": 0.91}, "S": {"Vzz_1e21_V_per_m2": -0.66, "asymmetry": 0.0, "isotope": "33S", "quadrupole_coupling_size_MHz": 1.11, "highest_NQR_line_MHz": 0.553}}}, "structure": {"cell": {"a": 7.681, "c": 19.747}, "sites": [["Sc", "6c", 0, 0, 0.2339], ["Sc", "18h", 0.1644, 0.8356, 0.0968], ["P", "9d", 0.5, 0, 0.5], ["Te", "9e", 0.5, 0, 0], ["S", "3b", 0, 0, 0.5]], "relaxed_in": "r²SCAN", "starting_structure": "a calculated one from the Alexandria database"}, "ground_state": {"method": "r²SCAN", "program": "dft", "energy_above_hull_meV_per_atom": 81, "magnetic_order": "none"}, "notes_on_the_results": {"notes": ["At P, Te and S, a coarser mesh of k-points may change the gradient by up to a quarter, or by 0.04 × 10²¹ V/m² where it is small.", "Where the asymmetry is near 1, Vzz's sign and axis say little."]}, "run_times": {"this_property": ["r²SCAN single point with electric field gradients, 2 runs (15 atoms): 9 s (320 k-points) and 15 s (9×9×9 k-mesh) on 16 vCPUs (AMD EPYC)."]}}